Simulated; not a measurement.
{"formula": "K3Sm2ErS6", "space_group": "C2/m", "property": "band gap", "method": {"name": "HSE06, without phonons or spin–orbit coupling", "program": "our DFT code", "known_error": "In our tests on six semiconductors with 4f electrons in the core, HSE06's gap was narrower than the measured one, mostly an edge of absorption, by 0.35 eV on average and by up to 0.6."}, "notes": ["HSE06's band edges were sought on its k-mesh, at points where the ground state's bands lie at or near their edges, and where its own levels pointed to a narrower gap. So a place that symmetry doesn't fix is usually taken from those bands, and is only rough.", "Real 4f levels can lie within the gap, and absorb light below it.", "Coordinates of k are in the reciprocal axes of the conventional cell.", "The remaining notes are on the crystal's structure and ground state.", "Sm and Er are calculated as trivalent, with their 4f electrons held in the core, so those moments and levels are left out. Their PAW files are pslibrary's, regenerated with an added f projector that was set by agreement with VASP.", "Sm's empty 4f level may really lie below the conduction band, and narrow the gap."], "structure": {"cell": {"a": 7.043, "b": 12.201, "c": 7.644, "beta": 107.9}, "sites": [["K", "2a", 0, 0, 0], ["K", "4g", 0, 0.3322, 0], ["Sm", "4h", 0, 0.1665, 0.5], ["Er", "2d", 0, 0.5, 0.5], ["S", "4i", 0.2432, 0, 0.7064], ["S", "8j", 0.2316, 0.3371, 0.7062]], "relaxed_in": "r²SCAN+rVV10", "starting_structure": "a calculated one from the Alexandria database"}, "values": {"band_gap_eV": 3.17, "gap_type": "indirect", "valence_top_at": "Γ", "conduction_bottom_at": "zone-boundary point k = (0, 1, 0)", "least_direct_gap_eV": 3.56, "least_direct_gap_at": "near k = (0, 0.89, 0)"}, "ground_state": {"method": "r²SCAN+rVV10", "program": "our DFT code", "energy_above_hull_meV_per_atom": 3, "band_gap_eV": 2.58, "magnetic_order_without_4f_moments": "none"}, "run_times": {"this_property": ["Our DFT code, HSE06 single point with band energies (12 atoms, 36 k-points, bands at 4 k-points): 3.0 min on 16 vCPUs (Intel Xeon)."]}}